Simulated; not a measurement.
{"formula": "Fe3Pt", "space_group": "Pm-3m", "property": "relaxed structure and ground state", "method": {"name": "r²SCAN+rVV10", "program": "dft", "spin_orbit_shift_from": {"band gap": "r²SCAN+rVV10+SOC", "formation energy": "r²SCAN+rVV10+SOC"}, "in_general": "The crystal is relaxed with density functional theory in a plane-wave PAW code, using r²SCAN+rVV10, with spin. That is r²SCAN, a meta-GGA functional, with the nonlocal rVV10 term for dispersion forces. DFT starts from a learned potential's guess (PET-MAD or PET-OMat) where that lies near the starting structure, and from the starting structure too where the guess goes far. A few collinear magnetic orders are tried wherever a moment survives, and the relaxation keeps the starting symmetry unless such an order lowers it. All this is at 0 K, for perfectly ordered crystals, without zero-point energy, spin–orbit coupling or a Hubbard U.", "caveats": ["In our tests, without rVV10, r²SCAN made most magnetic metals' net moments too large, a few by over half. A weak moment can be several times too large, and even a large one may not be real.", "r²SCAN puts the magnetic metals Cr, Fe and Co too low in energy beside many of their compounds, so one that has been made can seem unstable, most of all where that element is among its competing phases. In our tests, the formation energies of CoSb, Co₂P, Zr₂Co, HfCo₂, FeGe, FeSi and Cr₃Si lay about 0.1 to 0.2 eV per atom above measured ones, but those of Pt's alloys with Cr or Fe (CrPt₃, FePt, FePt₃ and Fe₃Pt) lay about as far below."]}, "notes": ["r²SCAN puts the magnetic metals Cr, Fe and Co too low in energy beside many of their compounds, so one that has been made can seem unstable, most of all where that element is among its competing phases. In our tests, the formation energies of CoSb, Co₂P, Zr₂Co, HfCo₂, FeGe, FeSi and Cr₃Si lay about 0.1 to 0.2 eV per atom above measured ones, but those of Pt's alloys with Cr or Fe (CrPt₃, FePt, FePt₃ and Fe₃Pt) lay about as far below.", "In our tests, without rVV10, r²SCAN made most magnetic metals' net moments too large, a few by over half. A weak moment can be several times too large, and even a large one may not be real."], "values": {"volume_Å3_per_atom": 12.99, "density_g_per_cm3": 11.59, "formation_energy_eV_per_atom": -0.146, "cohesive_energy_eV_per_atom": 5.37, "band_gap_eV": 0.0, "formation_energy_with_spin_orbit_eV_per_atom": -0.144, "band_gap_with_spin_orbit_eV": 0.0, "magnetic_order": "ferromagnetic", "net_spin_moment_μB_per_formula_unit": 9.32, "largest_atomic_spin_moment_μB": 3.1}, "structure": {"cell": {"a": 3.732}, "sites": [["Fe", "3c", 0, 0.5, 0.5], ["Pt", "1a", 0, 0, 0]], "relaxed_in": "r²SCAN+rVV10", "starting_structure": "a measured one from the Crystallography Open Database", "before_relaxation": {"space_group": "Pm-3m", "cell": {"a": 3.73}, "sites": [["Fe", "3c", 0, 0.5, 0.5], ["Pt", "1a", 0, 0, 0]]}}, "measured": ["Measured at an unlisted temperature: a = 3.730 Å (Buschow et al., Journal of Magnetism and Magnetic Materials 38, 1, 1983; COD 1523353). The relaxed volume is 0.2% larger."], "notes_on_the_results": {"notes": ["Relaxed Fe₃Pt: space group Pm-3m, 4 atoms in the primitive cell, 12.99 Å³ per atom, 11.59 g/cm³", "Neighbours: Fe has 8 Fe at 2.64 Å and 4 Pt at 2.64 Å [cuboctahedron]. Pt has 12 Fe at 2.64 Å [cuboctahedron]. The shortest Pt–Pt distance is 3.73 Å.", "Formation energy: −0.146 eV per atom, from ferromagnetic bcc Fe (space group Im-3m) and fcc Pt (space group Fm-3m).", "Cohesive energy: 5.37 eV per atom, from free atoms. The elements' own are Fe 4.92, Pt 6.12. The calculated values leave out spin–orbit coupling, which lowers the cohesive energy of this crystal by 0.18 eV per atom, to 5.19. That estimate combines the change in its formation energy with those in the elements' own cohesive energies.", "Magnetism: ferromagnetic, with a net moment of 9.32 μB per formula unit (μ₀M = 2.091 T). The moments within atomic spheres, whose radii are about 0.4 of each atom's shortest bond and so grow with it, are Fe 3.10, Pt 0.39 μB.", "This is the lowest state found from nine collinear starts. On the structure relaxed from parallel spins, rougher runs with fewer k-points give the states these energies in meV per Fe, by the share of Fe–Fe pairs that are opposed: parallel, 0; 1/3 at 2.64 Å and 1/3 at 3.73 Å, +126; 1/4 at 2.64 Å and half at 3.73 Å, +140; half at 2.64 Å and 2/3 at 3.73 Å, +185. With each relaxed and with the full k-points, the best other state lies 116 meV per Fe higher. The list leaves out further states, from +187 up.", "Band gap (r²SCAN+rVV10): none, so it is a metal. The density of states at the Fermi level, averaged over about 0.1 eV, is 0.94 per eV per atom. Its spin polarisation is 75%, in favour of the minority spin.", "In r²SCAN+rVV10 it is a metal with spin–orbit coupling and without it. The coupling lowers the density of states at the Fermi level by 0.05 per eV per atom, to 0.89.", "Spin moments in μB with the coupling (and without it, on the same k-mesh), started from the ground state's own along c: Fe 3.10 (3.11), Pt 0.39 (0.39), net 9.34 (9.36) per formula unit. Orbital moments aren't counted.", "In r²SCAN+rVV10 the coupling raises the formation energy by 0.002 eV per atom, to −0.144."]}, "run_times": {"this_calculation": ["r²SCAN+rVV10 single point, 9 runs: from 6 s (4 atoms, 256 k-points, spin-polarised) to 26 s (8 atoms, 432 k-points, spin-polarised, light settings) on 4 vCPUs (Intel Xeon), summing to 2.0 min.", "r²SCAN+rVV10 single point, 3 runs (spin-polarised): from 7 s (16 atoms, 256 k-points, light settings) to 24 s (8 atoms, 432 k-points, light settings) on 16 vCPUs (Intel Xeon), summing to 44 s.", "r²SCAN+rVV10 relaxation (4 atoms, 686 k-points, spin-polarised, 5 steps): 14 s on 4 vCPUs (Intel Xeon).", "r²SCAN+rVV10 relaxation, 3 runs (spin-polarised): from 14 s (4 atoms, 4,394 k-points, 5 steps) to 21 s (8 atoms, 384 k-points, 7 steps) on 16 vCPUs (Intel Xeon), summing to 52 s.", "r²SCAN+rVV10 single point (4 atoms, 686 k-points, spin-polarised, light settings): 10 s on 4 vCPUs (Intel Xeon).", "r²SCAN+rVV10 single point with band energies (4 atoms, 4,394 k-points, bands at 146 k-points, spin-polarised): 63 s on 4 vCPUs (Intel Xeon).", "r²SCAN+rVV10 single point with density of states (4 atoms, 2,916 k-points, spin-polarised): 20 s on 4 vCPUs (Intel Xeon).", "r²SCAN+rVV10+SOC single point with density of states (4 atoms, 2,916 k-points): 78 s on 16 vCPUs (Intel Xeon).", "Together these used 62 vCPU-minutes."]}}